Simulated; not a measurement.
{"formula": "C", "space_group": "R-3m", "property": "Bader charges", "method": {"name": "r²SCAN+rVV10, with Bader's analysis of the density", "program": "our DFT code", "known_error": "In our tests on over 100 crystals, our DFT code's and VASP's mean charges of an element differed by 0.01 e in the median, and by about 0.3 e at most, in perchlorates, where our DFT code's match a calculation with all the electrons."}, "notes": ["A Bader charge is not an oxidation state: in a salt it's usually smaller, and in an alloy it also counts how the atoms share the space.", "Our own script averages the atoms' charges, and gives any maximum of the density on a bond between two like atoms of a non-metal or metalloid to those atoms.", "Electrons between the atoms, as in an electride, count as an atom's unless the density has a maximum there."], "caution": "The crystal's structure or ground state is in some doubt; see the notes after the results.", "values": {"mean_charges_e": {"C": 0.0}, "mean_basin_volumes_Å3": {"C": 9.0}}, "structure": {"cell": {"a": 2.455, "c": 20.623}, "sites": [["C", "6c", 0, 0, 0.0811], ["C", "6c", 0, 0, 0.2523]], "relaxed_in": "r²SCAN+rVV10", "starting_structure": "a calculated one from the Materials Project"}, "ground_state": {"method": "r²SCAN+rVV10", "program": "our DFT code", "energy_above_hull_meV_per_atom": 6, "magnetic_order": "none"}, "notes_on_the_results": {"notes": ["The remaining notes are on the crystal's structure and ground state.", "The crystal's relaxation moved far from the starting structure.", "Another structure of this formula, a measured one (COD 1200018) in space group R-3m too but with its atoms arranged differently, lies 6 meV per atom below the crystal.", "The ground state's bands, in r²SCAN+rVV10, touch or overlap only slightly, and that functional can close a real gap."]}, "run_times": {"this_property": ["Our DFT code, r²SCAN+rVV10 single point with Bader charges (4 atoms, 1,323 k-points): 11 s on 4 vCPUs (AMD EPYC)."]}}